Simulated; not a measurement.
{"formula": "GeO2", "space_group": "P4_2/mnm", "property": "a dopant's or impurity's charge states, levels and formation energy", "of": {"defect": "Ti on Ge's site"}, "series": ["Guests on Ge's site in GeO2 (P4_2/mnm)", "Ti on Ge's site in different crystals"], "results": {"r²SCAN": {"method": {"name": "r²SCAN supercell at one k-point, searched from several starting structures in PBEsol, corrected for its size, and set against HSE06's band edges", "program": "VASP 6.6.1 for the supercells and the alignment of the band edges, and our DFT code for the host's permittivities, gap in HSE06 and competing phases, with our own scripts for the search, the relaxations and the size correction", "known_error": "As it's run here, against 45 measured levels of 3d metals on a site (19 in Si or Ge), this method was 0.21 eV off on average, or 17% of the gap (101% at worst), and mostly too high, where guessing mid-gap is 24% off. Any that it didn't find in the gap (8) count as at its edge. That missed our pass mark, since it often mistook the change from one guest to another. As it's run here, 30 levels of 3d metals were 0.19 eV from measured ones on average, or 22% of their mean depth, and mostly too high. Any that it didn't find in the gap (1) count as at its edge. The tests of the method as it's run here weren't blind: the calculation, and our rules for which values count, were refined after results on those cases had been seen, though nothing was fitted to them. With earlier builds and no larger supercell, a blind test passed our mark on 28 levels of Ti to Cu, nearly all in tetrahedral semiconductors, whose depths were 0.18 eV from measured ones on average (21% of the mean depth), though both in gaps of over 3.5 eV were 0.8 eV too high. Formation energies were checked only for 8 interstitial 3d metals in Si, and were 0.43 eV (16%) from measured ones on average, and mostly too low.", "formation_energies": "They are VASP's, all lowered by 0.14 eV, which is our DFT code's difference from it on single points at a charge of 0, each with its own elements. That is because VASP's PAW files here are lighter."}, "values": {"host_band_gap_in_HSE06_eV": 3.76, "stable_charges": [0], "further_charges_may_be_stable": true, "transition_levels": [], "formation_energy_with_fermi_level_at_valence_band_top_eV": {"0": 0.39, "-1": 4.38}, "formation_energy_with_fermi_level_in_mid_gap_eV": 0.39, "growth_for_these_energies": {"favours_the_defect": "most", "chemical_potentials_from_elements_at_0_K_eV": {"Ti": -4.55, "Ge": 0.0}, "in_equilibrium_with": ["solid TiO₂ from the Materials Project"]}}, "bader_charges": {"method": "Bader's partition of r²SCAN's density in our DFT code, on VASP's structures and spins, in units of e. They are usually much smaller than formal charges.", "by_the_cell's_charge": {"0": {"guest": 2.4, "atom_that_it_replaces": 2.61, "nearest_neighbours": [{"element": "O", "count": 6, "mean_charge": -1.27, "in_the_perfect_crystal": -1.3}]}}}, "second_code": {"method": "Our DFT code repeated the stable states in r²SCAN as single points on VASP's structures and spins, with its own PAW files and its own energies of the elements. It then searched each for a lower electronic state, with the spin free and the atoms held. The structures, the band edges, any change in a larger supercell and any hydrogen-like estimate are taken from the first calculation, so those aren't checked. For a localised carrier only the closed shell at its structure was repeated, since its energy is taken from that.", "formation_energy_from_the_elements_in_mid_gap": {"VASP_eV": -4.02, "dft_eV": -4.16, "difference_as_percent": -3.6}, "search_by_charge": {"0": "It found no state more than 0.05 eV lower."}}}, "HSE06": {"method": {"name": "HSE06 supercell at one k-point, with the atoms relaxed from where r²SCAN left them after a search in PBEsol, and corrected for its size", "program": "Our DFT code, after the semilocal runs in VASP 6.6.1, with our own scripts for the search, the relaxations and the size correction", "known_error": "As it's run here, against 45 measured levels of 3d metals on a site (19 in Si or Ge), this method was 0.18 eV off on average, or 16% of the gap (101% at worst), where guessing mid-gap is 24% off. Any that it didn't find in the gap (7) count as at its edge. That missed our pass mark, since it often mistook the change from one guest to another. As it's run here, 30 levels of 3d metals were 0.18 eV from measured ones on average, or 21% of their mean depth. Any that it didn't find in the gap (5) count as at its edge. The tests of the method as it's run here weren't blind: the calculation, and our rules for which values count, were refined after results on those cases had been seen, though nothing was fitted to them."}, "values": {"host_band_gap_eV": 3.78, "stable_charges": [0, -1], "transition_levels": [{"charges": "0/-1", "above_valence_band_eV": 3.58, "below_conduction_band_eV": 0.2}], "capture_of_a_carrier": {"charge_before": -1, "captures": "hole", "zero_phonon_line_eV": 3.58, "relaxation_energy_eV": 0.87, "mean_phonon_energy_meV": 89, "huang_rhys_factor": 9.8, "classical_barrier_to_nonradiative_capture_eV": 2.1, "emission_peak_if_radiative_eV": 2.71, "emission_width_at_300_K_eV": 0.68}}}, "DD-RSH-CAM": {"method": {"name": "DD-RSH-CAM supercell at one k-point, with the atoms relaxed from where r²SCAN left them after a search in PBEsol, and corrected for its size", "program": "Our DFT code, after the semilocal runs in VASP 6.6.1, with our own scripts for the search, the relaxations and the size correction", "known_error": "As it's run here, against 42 measured levels of 3d metals on a site (19 in Si or Ge), this method was 0.23 eV off on average, or 19% of the gap (89% at worst), where guessing mid-gap is 24% off. Any that it didn't find in the gap (7) count as at its edge. That missed our pass mark, since it often mistook the change from one guest to another. It gave no value for 3 more. As it's run here, 27 levels of 3d metals were 0.44 eV from measured ones on average, or 51% of their mean depth. We count that as a miss. Any that it didn't find in the gap (7) count as at its edge. It gave no value for 3 more, which may be the harder ones. The tests of the method as it's run here weren't blind: the calculation, and our rules for which values count, were refined after results on those cases had been seen, though nothing was fitted to them."}, "values": {"host_band_gap_eV": 5.19, "stable_charges": [2, 1, 0, -1], "transition_levels": [{"charges": "+2/+1", "above_valence_band_eV": 0.2, "below_conduction_band_eV": 5.0}, {"charges": "+1/0", "above_valence_band_eV": 0.94, "below_conduction_band_eV": 4.25}, {"charges": "0/-1", "above_valence_band_eV": 4.27, "below_conduction_band_eV": 0.92}], "capture_of_a_carrier": {"charge_before": 1, "captures": "electron", "zero_phonon_line_eV": 4.25, "relaxation_energy_eV": 1.48, "mean_phonon_energy_meV": 64, "huang_rhys_factor": 23.2, "classical_barrier_to_nonradiative_capture_eV": 1.3, "emission_peak_if_radiative_eV": 2.77, "emission_width_at_300_K_eV": 0.79}, "further_charges_may_be_stable": true}}}, "agreement": "The functionals r²SCAN, HSE06 and DD-RSH-CAM disagree on whether this defect can turn positive (a donor level) or negative (an acceptor level): in r²SCAN it is stable at a charge of 0; in HSE06 at 0 and −1; in DD-RSH-CAM at +2, +1, 0 and −1. A level counts here however deep it is, and needn't dope the crystal. In r²SCAN a state at a disputed charge isn't counted, so that difference may not be real. Further charges may be stable in r²SCAN and DD-RSH-CAM. The one level that can be compared is (0/−1): HSE06 and DD-RSH-CAM put it 95% and 82% of the way up their gaps, and differ by 13% of the gap. These results aren't independent: the hybrids start from r²SCAN's structures and spins, or from each other's, and try no other charge, and r²SCAN takes HSE06's band edges.", "formation_energy_from_the_elements_in_mid_gap": {"about": "The guest comes from its element at 0 K, and any atom that it replaces returns to its own, so no compound limits their chemical potentials. The Fermi level is in the middle of HSE06's gap, and each method has its own lowest charge there. The elements have r²SCAN's structures and magnetic orders in each method, but for weak moments and moves worth under 0.05 eV, and any change that r²SCAN found in a larger supercell is added in each. Unless it's noted otherwise, the r²SCAN and rev-vdW-DF2 values are VASP's, shifted by our DFT code's difference from it on single points in r²SCAN. The HSE06 value comes from the same code and supercells as its levels, with no dispersion forces. The rev-vdW-DF2 value comes from single points in VASP on r²SCAN's structures and spins, at each charge within 0.5 eV of the lowest in r²SCAN. HSE06's and rev-vdW-DF2's formation energies haven't been checked against measurements. HSE06's value rests on elemental Ti, and a hybrid is poorly suited to a metal with partly filled d bands.", "r²SCAN": {"program": "VASP, shifted towards our DFT code", "charge": 0, "energy_eV": -4.16}, "HSE06": {"program": "our DFT code", "charge": 0, "energy_eV": -4.17, "by_charge_with_fermi_level_at_valence_band_top_eV": {"0": -4.17, "−1": -0.59}}, "rev-vdW-DF2": {"program": "VASP, shifted towards our DFT code", "charge": 0, "energy_eV": -3.95}, "agreement": {"on_the_sign": "they agree", "spread_eV": 0.22, "spread_as_percent_of_the_mean_size": 5}}, "explaining_quantities": {"about": "These are for the first supercell, and the charges that came out stable, except those whose energy is only an estimate. Each functional relaxes from the last one's structure, and stops once it's predicted to gain under 8 meV more (16 in r²SCAN, after its first step), so distances may be a few hundredths of an Å off its own minimum, or still the last one's. One k-point can split bonds that should be equal, by as much as 6% for a soft centre in a narrow gap, and so a splitting of that size doesn't show a real distortion. A guest's move off its site may be false too. Orbitals are Kohn–Sham ones at the supercell's one k-point, which misses the band edges, and count from that functional's own valence-band top with no correction for the cell's charge, so they aren't transition levels. The nearest atoms needn't all be bonded.", "host_band_edges_on_r²SCAN's_structure_with_the_mean_potentials_aligned": {"r²SCAN": {"valence_band_top_eV": 0.0, "conduction_band_bottom_eV": 2.48}, "HSE06": {"valence_band_top_eV": -0.94, "conduction_band_bottom_eV": 2.82}}, "host_static_permittivity_in_r²SCAN_principal_values": [10.5, 14.3, 14.3], "r²SCAN": {"moments_and_shares": "within VASP's atomic spheres", "nearest_atoms_of_the_replaced_atom_Å": {"O": [1.88, 1.88, 1.88, 1.88, 1.9, 1.9]}, "by_charge": {"+1": {"is_settled": false, "nearest_atoms_Å": {"O": [1.84, 1.91, 1.94, 1.94, 1.94, 2.08]}, "guest_off_its_site_Å": 0.15, "largest_move_of_a_host_atom_Å": 0.1, "percent_of_the_trapped_carrier_on_the_guest": 0}, "0": {"nearest_atoms_Å": {"O": [1.93, 1.93, 1.93, 1.93, 1.95, 1.95]}, "guest_off_its_site_Å": 0.0, "largest_move_of_a_host_atom_Å": 0.05, "the_cell's_moment_μB": 0, "highest_filled_orbital": {"eV": -0.18, "percent_on_the_guest": 0}, "lowest_empty_orbital": {"eV": 2.65, "percent_on_the_guest": 87}}}}, "HSE06": {"moments_and_shares": "Hirshfeld's and Voronoi's, in our DFT code", "nearest_atoms_of_the_replaced_atom_Å": {"O": [1.88, 1.88, 1.88, 1.88, 1.91, 1.91]}, "by_charge": {"0": {"nearest_atoms_Å": {"O": [1.92, 1.92, 1.92, 1.92, 1.95, 1.95]}, "guest_off_its_site_Å": 0.0, "largest_move_of_a_host_atom_Å": 0.05, "the_cell's_moment_μB": 0, "highest_filled_orbital": {"eV": -0.19, "percent_on_the_guest": 0}, "lowest_empty_orbital": {"eV": 4.19, "percent_on_the_guest": 73}}, "-1": {"nearest_atoms_Å": {"O": [1.98, 1.98, 1.99, 1.99, 1.99, 1.99]}, "guest_off_its_site_Å": 0.0, "largest_move_of_a_host_atom_Å": 0.12, "the_cell's_moment_μB": 1, "moment_on_the_guest_μB": 0.84, "highest_filled_orbital": {"eV": 2.88, "percent_on_the_guest": 79}, "lowest_empty_orbital": {"eV": 4.97, "percent_on_the_guest": 0}}}}, "DD-RSH-CAM": {"moments_and_shares": "Hirshfeld's and Voronoi's, in our DFT code", "nearest_atoms_of_the_replaced_atom_Å": {"O": [1.87, 1.87, 1.87, 1.87, 1.92, 1.92]}, "by_charge": {"+2": {"nearest_atoms_Å": {"O": [1.8, 1.81, 1.92, 1.92, 1.99, 2.05]}, "guest_off_its_site_Å": 0.32, "largest_move_of_a_host_atom_Å": 0.92, "the_cell's_moment_μB": 0, "highest_filled_orbital": {"eV": -0.22, "percent_on_the_guest": 0}, "lowest_empty_orbital": {"eV": 5.95, "percent_on_the_guest": 70}}, "+1": {"nearest_atoms_Å": {"O": [1.8, 1.91, 1.93, 1.94, 1.94, 2.13]}, "guest_off_its_site_Å": 0.19, "largest_move_of_a_host_atom_Å": 0.15, "the_cell's_moment_μB": 1, "moment_on_the_guest_μB": 0.0, "highest_filled_orbital": {"eV": -0.23, "percent_on_the_guest": 0}, "lowest_empty_orbital": {"eV": 3.32, "percent_on_the_guest": 3}}, "0": {"nearest_atoms_Å": {"O": [1.92, 1.92, 1.92, 1.92, 1.95, 1.95]}, "guest_off_its_site_Å": 0.0, "largest_move_of_a_host_atom_Å": 0.05, "the_cell's_moment_μB": 0, "highest_filled_orbital": {"eV": -0.19, "percent_on_the_guest": 0}, "lowest_empty_orbital": {"eV": 5.95, "percent_on_the_guest": 71}}, "-1": {"nearest_atoms_Å": {"O": [2.0, 2.0, 2.0, 2.0, 2.0, 2.0]}, "guest_off_its_site_Å": 0.0, "largest_move_of_a_host_atom_Å": 0.13, "the_cell's_moment_μB": 1, "moment_on_the_guest_μB": 0.87, "highest_filled_orbital": {"eV": 2.41, "percent_on_the_guest": 80}, "lowest_empty_orbital": {"eV": 6.5, "percent_on_the_guest": 0}}}}}, "structure": {"host": {"relaxed_in": "r²SCAN", "relaxed_by": "our DFT code", "cell": {"a": 4.412, "c": 2.87}, "sites": [["Ge", "2a", 0, 0, 0], ["O", "4f", 0.3061, 0.3061, 0]], "starting_structure": "a measured one from the Crystallography Open Database"}, "defect_in_r²SCAN": {"supercell_vectors_Å": [[0.0, 8.823, -5.74], [8.823, 0.0, -5.74], [-8.823, 0.0, -5.74]], "the_16_nearest_atoms_from_the_guest_by_charge_Å": {"+1, not settled": [["O", -0.8, 0.8, -1.45], ["O", -0.78, 0.78, 1.57], ["O", -1.27, -1.47, 0.08], ["O", 1.47, 1.27, 0.08], ["O", 0.96, -0.96, -1.39], ["O", 0.98, -0.98, 1.56], ["Ge", 0.12, -0.12, -2.85], ["Ge", 0.08, -0.08, 2.98], ["O", -2.95, 1.25, 0.07], ["O", -1.25, 2.95, 0.07], ["Ge", -2.15, 2.15, -1.38], ["Ge", -2.13, 2.13, 1.52], ["O", 1.44, 1.25, -2.8], ["O", -1.25, -1.44, -2.8], ["Ge", -2.12, -2.32, -1.37], ["Ge", 2.32, 2.12, -1.37]], "0": [["O", 0.88, -0.88, 1.48], ["O", -0.88, 0.88, 1.48], ["O", 0.88, -0.88, -1.48], ["O", -0.88, 0.88, -1.48], ["O", 1.38, 1.38, 0.0], ["O", -1.38, -1.38, 0.0], ["Ge", 0.0, 0.0, 2.89], ["Ge", 0.0, 0.0, -2.89], ["O", 3.06, -1.35, 0.0], ["O", -1.35, 3.06, 0.0], ["O", -3.06, 1.35, 0.0], ["O", 1.35, -3.07, 0.0], ["O", 1.35, 1.35, 2.87], ["O", 1.35, 1.35, -2.87], ["O", -1.35, -1.35, 2.87], ["O", -1.35, -1.35, -2.87]]}}}, "notes": {"on all the methods": ["Charges from +2 to −2 were calculated, in a supercell of 96 atoms whose images lie 10.5 Å apart. There, at one mean-value k-point, away from Γ, VASP relaxed 37 defect structures with PBEsol, and then, with r²SCAN, the best at each charge that the defect held. A relaxation stops, often at its first step in the second functional, once it is predicted to gain under 4 meV more in the first or 8 meV in the second (16 after its first step), and that gain is counted. One that runs out of steps may have up to 50 meV left. The size correction (after Kumagai and Oba) uses a static permittivity of 10.5 to 14.3 by axis. Of the structures in PBEsol, 16 began from random distortions, at charges of 0 and −1. Where PBEsol left other forms near the best there, the lowest few were relaxed in r²SCAN too. Last, one in PBEsol began from the best structure of a nearby charge. That stage found no clearly lower state that is counted.", "An electron that might trap itself beside it wasn't sought.", "Only the nearest neighbours are listed, so longer bonds may be left out.", "Every value leaves out spin–orbit coupling, which in r²SCAN hardly changes the host's gap.", "The host was relaxed with its symmetry kept. On a coarser k-mesh that both codes took, VASP's gap with the supercell's PAW files differs from our DFT code's in HSE06 by −0.042 eV (−1.1%), and in DD-RSH-CAM by −0.134 eV (−2.6%). The conduction-band bottom is set by our DFT code's gap, so depths below it from VASP's cells would change by as much against VASP's own.", "DD-RSH-CAM's share of exact exchange comes from the electronic permittivity in r²SCAN, and wasn't made self-consistent. Fitted to the screening in the random-phase approximation on r²SCAN's bands, its inverse range is 1.53 Å⁻¹.", "The search can still miss a lower structure. In 91 settled defects of a random sample, twelve further random starting structures at each charge that they held lowered the least energy at some Fermi level by over 0.1 eV in 11, in r²SCAN's first supercell. The median of those falls was 0.4 eV (17% of the gap), and the largest 1.9 eV. Counting unstable charges too, 27 of 424 states fell by over 0.1 eV. This record's values include no such further random structures.", "To scale any error here, 0.1 eV is 2.7% of this crystal's gap in HSE06. The tests and other runs of ours that the methods' notes cite mostly used earlier builds of the programs."], "on r²SCAN": ["Aligned by the mean electrostatic potential, HSE06's valence-band top lies 0.94 eV below r²SCAN's, and its conduction-band bottom 0.34 eV above r²SCAN's, whose gap is 2.48 eV with the supercell's settings. Unless it is said below, a deep level stays put while those edges move, so its depth changes by that edge's shift.", "With r²SCAN, VASP also ran the states that are stable or nearly so in a larger supercell, of 234 atoms whose images lie 13.5 Å apart, but at a charge of +1, a carrier that was held in the first cell didn't stay localised there by our test, which can be too strict. So they all keep the first cell's energies, of which that state's is less sure than usual. In the larger cell the trapped hole kept 24% of its orbital on its leading atom, against 40% in the first. So it isn't settled that the hole traps itself, and its trapped structure may come from the first cell's small size.", "No negative state was found to be stable in the gap (though the crossing (0/−1) lies only 0.24 eV inside the conduction band).", "At a charge of 0, it has 6 O at 1.94 Å, where Ge had 6 O at 1.88 to 1.91 Å. At a charge of +1 the defect has the localised hole. 40% of its orbital is on one O. The O's 2 bonds to Ge, of 1.88 Å, lengthen by 0.03 Å, and its bond to Ti, of 1.93 Å, lengthens by 0.15 Å.", "Where Ti has a partly filled d or f shell, its levels are less sure, since r²SCAN misplaces such a shell.", "These further numbers aren't settled. The distortion that traps the hole costs 0.66 eV, so that its light would peak at 3.09 eV.", "At a charge of +1 the hole was trapped only in the first supercell, so it may be shallow, and that charge's energy and levels aren't settled. Whether a charge more positive than 0 is stable isn't known, since that turns on an energy that this method can't give.", "These numbers aren't settled, and are only for information. With the Fermi level at the valence-band top, the formation energy came out at 1.60 eV at a charge of +2 and 0.38 eV at +1. A localised carrier's energy is from an orbital of the distorted cell without it, and moves with its band edge from r²SCAN to HSE06. Counted from the valence-band top, the runs put the level (+1/0) at 0.01 eV.", "O₂ is taken as no richer than at 1000 K and 1 bar, and all else is at 0 K.", "HSE06 often makes so wide a gap too narrow, by a few tenths of an eV or, in the widest, by over 2 eV, so levels may lie further from one edge or both than is given, and one just inside the true gap may be missed. The edges' error also passes into the formation energies of charged states, and of those with a shallow or localised carrier.", "The chemical potentials rest on energies at 0 K in r²SCAN, by our DFT code, of the elements, the host and any competing phases, each relaxed within its symmetry and searched for lower magnetic states in small cells. Those phases were picked from lists of known and predicted crystals by earlier calculations and learned potentials' estimates, so one may have been missed. Unmeasured cells that seem to be only the host with a little of the guest weren't counted.", "The formation energy depends only on the difference between the two chemical potentials, and other pairs may give the same."], "on HSE06": ["Our DFT code then relaxed the perfect cell and four of the defect's structures in HSE06, on the same lattice. The perfect cell's atoms moved by up to 0.01 Å, which gained 0.04 eV, and the defect's structures were given the same moves beforehand. The valence-band top and the gap of 3.78 eV are HSE06's by our DFT code for the crystal's own cell, whose atoms were relaxed likewise, but on a k-mesh and with its symmetry kept. That widened the gap by 0.02 eV.", "At each structure's end our DFT code searched for a lower electronic state, with the net spin free. The atoms were held in that search, so it can miss a state that is lower only once they have moved. For the states that count it found none more than 0.03 eV lower.", "With r²SCAN, VASP also ran the states that are stable or nearly so in a larger supercell, of 234 atoms whose images lie 13.5 Å apart, but at a charge of +1, a carrier that was held in the first cell didn't stay localised there by our test, which can be too strict. So they all keep the first cell's energies, of which that state's is less sure than usual.", "As the Fermi level rises through the gap, the defect's charge goes from 0 to −1. (0/−1) lies 3.58 eV above the valence-band top and 0.20 eV below the conduction-band bottom. No positive state was found to be stable in the gap (though the crossing (+1/0) lies only 0.21 eV inside the valence band).", "Counting from the valence-band top, the study from r²SCAN's energies, in HSE06's gap of 3.76 eV on r²SCAN's structure, has (+1/0) at 0.01 eV. That study's energy at a charge of +1 isn't plain r²SCAN's, whose self-interaction tends to spread a carrier. The trapped hole's energy is taken from its orbital, as calculated in the same structure without that carrier. Not all of that study's levels are settled.", "At a charge of 0, it has 6 O at 1.92 to 1.95 Å, where Ge had 6 O at 1.87 to 1.92 Å. At a charge of −1, with one unpaired electron and 85% of the atoms' spin on one Ti, it has 6 O at 1.99 Å, where Ge had 6 O at 1.87 to 1.92 Å.", "The defect's own relaxation in HSE06 gained 0.10 eV at +2, 0.08 eV at +1, 0.01 eV at 0 and 0.02 eV at −1.", "At a charge of −1 the defect can capture a hole from the valence-band top, which frees 3.58 eV. The atoms then move, by 0.9 amu^½ Å in mass-weighted distance, and give 0.87 eV to phonons, so the emission peaks at 2.71 eV. Of that relaxation, 0.36 eV is the correction for the cell's size, mostly for the ions' polarisation beyond it. The motion and its forces are only those within the cell. By the forces that set off that motion, the phonons' mean energy is 89 meV, and so the Huang–Rhys factor is 9.8. That makes the band 0.66 eV wide at half its height in the cold, and 0.68 eV at 300 K. The two states' parabolas cross 2.1 eV up, which is the classical barrier to capture without light. Any error in HSE06's gap passes into these energies. Stiff modes rule the phonons' mean energy, so the Huang–Rhys factor is a lower bound. This isn't the light of a transition within Ti's own d or f shells, which wasn't calculated. This hybrid's light, as it's calculated here, wasn't checked against measurement.", "Where Ti has a partly filled d or f shell, its levels are less sure, since its starting structures and spins come from semilocal functionals, and a hybrid too can misplace such a shell.", "HSE06 often makes so wide a gap too narrow, by a few tenths of an eV or, in the widest, by over 2 eV, so levels may lie further from one edge or both than is given, and one just inside the true gap may be missed."], "on DD-RSH-CAM": ["Our DFT code then relaxed the perfect cell and four of the defect's structures in DD-RSH-CAM, on the same lattice. The perfect cell's atoms moved by up to 0.01 Å, which gained 0.12 eV, and the defect's structures were given the same moves beforehand. The valence-band top and the gap of 5.19 eV are DD-RSH-CAM's by our DFT code for the crystal's own cell, whose atoms were relaxed likewise, but on a k-mesh and with its symmetry kept. That widened the gap by 0.04 eV. DD-RSH-CAM's share of exact exchange falls from 100% at short range to 25% at long range, which is the inverse of the crystal's electronic permittivity, and is half way between at 0.3 Å.", "At each structure's end our DFT code searched for a lower electronic state, with the net spin free. The atoms were held in that search, so it can miss a state that is lower only once they have moved. For the states that count it found none more than 0.03 eV lower.", "With r²SCAN, VASP also ran the states that are stable or nearly so in a larger supercell, of 234 atoms whose images lie 13.5 Å apart, but at a charge of +1, a carrier that was held in the first cell didn't stay localised there by our test, which can be too strict. So they all keep the first cell's energies, of which that state's is less sure than usual.", "As the Fermi level rises through the gap, the defect's charge goes from +2 to +1, then 0, then −1. (+2/+1) lies 0.20 eV above the valence-band top and 5.00 eV below the conduction-band bottom. (+1/0) lies 0.94 eV above the valence-band top and 4.25 eV below the conduction-band bottom. (0/−1) lies 4.27 eV above the valence-band top and 0.92 eV below the conduction-band bottom.", "Counting from the valence-band top, the study from r²SCAN's energies, in HSE06's gap of 3.8 eV, has (+1/0) at 0.01 eV. That puts (+1/0) 3.75 eV below HSE06's conduction-band bottom. That study's energy at a charge of +1 isn't plain r²SCAN's, whose self-interaction tends to spread a carrier. The trapped hole's energy is taken from its orbital, as calculated in the same structure without that carrier. Not all of that study's levels are settled.", "At a charge of 0, it has 6 O at 1.92 to 1.95 Å, where Ge had 6 O at 1.87 to 1.92 Å. At a charge of +1, with one unpaired electron and 85% of the atoms' spin on one O, it has 6 O at 1.80 to 2.13 Å, where Ge had 6 O at 1.87 to 1.92 Å. At a charge of −1, with one unpaired electron and 87% of the atoms' spin on one Ti, it has 6 O at 2.00 Å, where Ge had 6 O at 1.87 to 1.92 Å. At a charge of +2, it has 6 O at 1.80 to 2.05 Å, where Ge had 6 O at 1.87 to 1.92 Å, and lies 0.3 Å off the site, and one O atom has moved 0.9 Å off its site, and two O have formed a bond of 1.43 Å.", "The defect's own relaxation in DD-RSH-CAM gained 0.21 eV at +2, 0.30 eV at +1, 0.01 eV at 0 and 0.05 eV at −1.", "At a charge of +1 the defect can capture an electron from the conduction-band bottom, which frees 4.25 eV. The atoms then move, by 2.2 amu^½ Å in mass-weighted distance, and give 1.48 eV to phonons, so the emission peaks at 2.77 eV. Of that relaxation, 0.35 eV is the correction for the cell's size, mostly for the ions' polarisation beyond it. The motion and its forces are only those within the cell. By the forces that set off that motion, the phonons' mean energy is 64 meV, and so the Huang–Rhys factor is 23. That makes the band 0.72 eV wide at half its height in the cold, and 0.79 eV at 300 K. The two states' parabolas cross 1.3 eV up, which is the classical barrier to capture without light. Any error in DD-RSH-CAM's gap passes into these energies. Stiff modes rule the phonons' mean energy, so the Huang–Rhys factor is a lower bound. This isn't the light of a transition within Ti's own d or f shells, which wasn't calculated. This hybrid's light, as it's calculated here, wasn't checked against measurement. In r²SCAN a carrier at a charge of +1 didn't stay localised in the larger supercell. The hybrid wasn't run there, so the first cell's small size may be what holds its own, and this capture's numbers are less sure.", "Where Ti has a partly filled d or f shell, its levels are less sure, since its starting structures and spins come from semilocal functionals, and a hybrid too can misplace such a shell. That near the valence-band top, and at so high a charge, (+2/+1) may not lie in the gap at all, given the error of the correction for the cell's size.", "In our tests on oxides of Zn, Cd or main-group metals, DD-RSH-CAM's gap was usually wider than the measured one, in nine of them by 0.7 eV on average. So this gap may be too wide, and levels may lie nearer one edge or both than is given.", "The search didn't go past a charge of +2, at which two O are bonded to each other. Such a state can often take a further hole, so a higher charge may be stable.", "The search can miss holes that are trapped on separate anions, and the hybrid was given a further start for them only where its notes say so, on one choice of atoms. So a state with several holes may lie lower than any here, by some tenths of an eV or more, which would move or add levels on the valence band's side.", "At a charge of +2, some of the holes are in a bond between the host's own O atoms. In DD-RSH-CAM the lowest such bond that we found in the perfect crystal, calculated likewise, has its own level (+2/0) 0.50 eV above the valence-band top. To move two of the defect's holes into one far away would cost 0.16 eV at +2 (by that bond's energy in the first supercell).", "This Ti has no valence electron left to give once the defect's charge is 0, so at +2 the further holes are on the host's atoms."]}, "run_times": ["HSE06 single point, with a search for lower states, in our DFT code, 2 runs (96 atoms): 228 to 311 s each on 8 vCPUs (AMD EPYC).", "HSE06 relaxation, with a search for lower states, in our DFT code, 5 runs (96 atoms): 208 to 5,859 s each on 8 vCPUs (AMD EPYC, Intel Xeon).", "HSE06 band edges of the host in our DFT code (6 atoms): 5 s on 16 vCPUs (AMD EPYC).", "HSE06 relaxation of the host's own cell in our DFT code (6 atoms): 18 s on 8 vCPUs (AMD EPYC).", "HSE06 band edges of the host in our DFT code (6 atoms): 11 s on 8 vCPUs (AMD EPYC).", "DD-RSH-CAM single point, with a search for lower states, in our DFT code, 2 runs (96 atoms): 430 to 448 s each on 8 vCPUs (AMD EPYC, Intel Xeon).", "DD-RSH-CAM relaxation, with a search for lower states, in our DFT code, 5 runs (96 atoms): 293 to 2,854 s each on 8 vCPUs (AMD EPYC, Intel Xeon).", "DD-RSH-CAM band edges of the host in our DFT code (6 atoms): 8 s on 16 vCPUs (AMD EPYC).", "DD-RSH-CAM relaxation of the host's own cell in our DFT code (6 atoms): 23 s on 8 vCPUs (AMD EPYC).", "DD-RSH-CAM band edges of the host in our DFT code (6 atoms): 26 s on 8 vCPUs (AMD EPYC).", "HSE06 single point of a reference in our DFT code, 2 runs (2 atoms): 20 to 37 s each on 8 vCPUs (AMD EPYC).", "r²SCAN single point, with a search for lower states, in our DFT code, 3 runs (96 atoms): 49 to 311 s each on 8 vCPUs (AMD EPYC, Intel Xeon).", "r²SCAN single point of a reference in our DFT code, 2 runs (2 atoms): 4 to 6 s each on 8 vCPUs (AMD EPYC)."]}